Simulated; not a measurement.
{"formula": "Pb2MnSnCl8", "space_group": "P2/m", "property": "altermagnetism and spin splitting", "method": {"name": "r²SCAN+U+rVV10 (U = 1.7 eV on Mn)", "program": "dft", "known_error": "Its classing of a given order agreed with a second analysis for all 137 antiferromagnets in our tests, so it is as sure as the calculated order and structure."}, "notes": ["These values belong to the calculated collinear order, which may well not be the real one, and another order would have others.", "In the calculated order, spins are opposed in all of the Mn–Mn pairs at 6.29 Å and in none at 6.54 Å. The real crystal's pattern can be another.", "The values leave out spin–orbit coupling.", "The remaining notes are on the crystal's structure and ground state.", "In our tests on five chlorides and bromides, the gap in r²SCAN with a U was up to 1.5 eV too narrow.", "With spin–orbit coupling a gap in r²SCAN+U+rVV10 is usually too narrow, so it needn't be nearer the real one than the gap without.", "r²SCAN+U+rVV10 can choose the wrong magnetic order, or give one to a crystal that really has none."], "values": {"is_altermagnet": false, "largest_spin_moment_within_a_sphere_μB": 4.5}, "structure": {"cell": {"a": 6.292, "b": 8.342, "c": 6.545, "beta": 90.14}, "sites": [["Pb", "2i", 0, 0.2383, 0], ["Mn", "1g", 0.5, 0, 0.5], ["Sn", "1h", 0.5, 0.5, 0.5], ["Cl", "2m", 0.2769, 0, 0.824], ["Cl", "2n", 0.2519, 0.5, 0.8543], ["Cl", "4o", 0.267, 0.2267, 0.3605]], "relaxed_in": "r²SCAN+U+rVV10 (U = 1.7 eV on Mn)", "starting_structure": "a calculated one from the Alexandria database"}, "ground_state": {"method": "r²SCAN+U+rVV10", "program": "dft", "energy_above_hull_meV_per_atom": 70, "magnetic_order": "antiferromagnetic"}, "notes_on_the_results": {"notes": ["It isn't an altermagnet, since a translation takes one spin's atoms to the other's, which makes the two spins' bands the same at every k-point. None of the orders that were searched is one."]}}